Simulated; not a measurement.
{"formula": "Cu2CdSiTe4", "space_group": "I-42m", "property": "point defect", "of": {"defect": "Cu on Si's site"}, "method": {"name": "HSE06 supercell at one k-point, with the atoms held where r²SCAN+rVV10 left them after a search in PBEsol, and corrected for its size", "program": "VASP 6.6.1, with our DFT code for the band gap and the permittivities, and pydefect 0.10.1 for the correction", "known_error": "This sort of defect wasn't checked systematically, but donors' levels deeper than 0.1 eV were 0.3 eV from measured ones on average, and anion vacancies' 0.5 eV."}, "notes": ["Charges from +1 to −3 were calculated, in a supercell of 48 atoms whose images lie 11.3 Å apart. There, at one mean-value k-point, away from Γ, VASP relaxed 14 defect structures with PBEsol, and then, with r²SCAN+rVV10, the best at each charge that the defect held. A relaxation stops, often at its first step in the second functional, once it is predicted to gain under 4 meV more in the first or 8 meV in the second, and that gain is counted. One that runs out of steps may have up to 50 meV left. The size correction (after Kumagai and Oba) uses a static permittivity of 12.4 to 12.6 by axis.", "Each charge's spin was chosen in PBEsol, at a k-point that splits degenerate levels, so a higher one may be the true one. Only the nearest neighbours are listed, so longer bonds may be left out.", "The remaining notes are on the crystal's structure and ground state.", "r²SCAN+rVV10 puts Cu's and Ag's filled d levels too high, so such a compound's gap is typically 0.6 to 1.1 eV too narrow, and can close.", "With spin–orbit coupling a gap in r²SCAN+rVV10 is usually too narrow, so it needn't be nearer the real one than the gap without."], "caution": "Some of these results are doubtful; see the notes after them.", "values": {"host_band_gap_eV": 1.29, "stable_charges": [0, -1, -2, -3], "transition_levels": [{"charges": "0/-1", "above_valence_band_eV": null, "below_conduction_band_eV": null}, {"charges": "-1/-2", "above_valence_band_eV": 0.66, "below_conduction_band_eV": 0.64}, {"charges": "-2/-3", "above_valence_band_eV": 1.22, "below_conduction_band_eV": 0.07}]}, "structure": {"cell": {"a": 6.116, "c": 11.785}, "sites": [["Cu", "4d", 0, 0.5, 0.25], ["Cd", "2a", 0, 0, 0], ["Si", "2b", 0, 0, 0.5], ["Te", "8i", 0.2299, 0.2299, 0.3652]], "relaxed_in": "r²SCAN+rVV10", "starting_structure": "a calculated one from the Materials Project"}, "ground_state": {"method": "r²SCAN+rVV10", "program": "our DFT code", "energy_above_hull_meV_per_atom": 8, "magnetic_order": "none"}, "notes_on_the_results": {"notes": ["VASP then ran HSE06 on four of the defect's structures and on the perfect cell, with the atoms held. Those are the states that were stable in r²SCAN or might become so, and the hybrid hasn't tested any other charge. The valence-band top is the perfect cell's highest level, moved by r²SCAN's step from its k-point to the true top, and the gap of 1.3 eV is HSE06's by our DFT code. These values leave out spin–orbit coupling, which narrows the ground state's gap by 0.17 eV.", "A carrier is widely spread in the hybrid. In so small a cell its exchange with itself and the size correction then make its level too deep, so that isn't settled. In our tests such acceptors came out 0.15 to 0.35 eV deeper than measured.", "As the Fermi level rises through the gap, the defect's charge goes from 0 to −1, then −2, then −3. (0/−1) isn't settled, and came out 0.38 eV above the valence-band top and 0.92 eV below the conduction-band bottom. (−1/−2) lies 0.66 eV above the valence-band top and 0.64 eV below the conduction-band bottom. (−2/−3) lies 1.22 eV above the valence-band top and 0.07 eV below the conduction-band bottom. No positive state was found to be stable in the gap.", "Counting from the valence-band top, the study from r²SCAN+rVV10's energies, in the same gap, has (0/−1) not settled; (−1/−2) at 0.88 eV.", "At a charge of −3, it has 4 Te at 2.53 Å, where Si had 4 Te at 2.55 Å. At a charge of −2, with one unpaired electron and 46% of the atoms' spin on one Cu and two Te, it has 4 Te at 2.54 Å, where Si had 4 Te at 2.55 Å. At a charge of −1, with two unpaired electrons and 49% of the atoms' spin on one Cu and four Te, it has 4 Te at 2.51 to 2.55 Å, where Si had 4 Te at 2.55 Å. At a charge of 0, with one unpaired electron and 46% of the atoms' spin on three Te and one Cu, it has 4 Te at 2.51 to 2.55 Å, where Si had 4 Te at 2.55 Å.", "At a charge of 0 a carrier has a wide orbital, which in so small a cell gains up to 0.10 eV too much by exchange with itself, so it may be bound that much less.", "Where Cu has a partly filled d or f shell, its levels are less sure, since its structures and spins are r²SCAN's, and a hybrid too can misplace such a shell. That near the conduction-band bottom, and at so high a charge, (−2/−3) may not lie in the gap at all, given the error of the correction for the cell's size."]}, "run_times": {"this_property": ["Our DFT code, r²SCAN single point, 2 runs (8 atoms): 11 s (75 k-points) and 17 s (200 k-points) on 4 vCPUs (Intel Xeon).", "Our DFT code, r²SCAN single point with band energies, 3 runs (8 atoms, 5×5×5 k-mesh): from 7 s (bands at 4 k-points) to 17 s (bands at 70 k-points) on 4 vCPUs (AMD EPYC), summing to 32 s.", "Our DFT code, HSE06 single point with band energies (8 atoms, 75 k-points, bands at 3 k-points): 75 s on 16 vCPUs (Intel Xeon).", "Our DFT code, r²SCAN DFPT Γ-point phonons, permittivity and Born charges with their ground state (8 atoms, 200 k-points, further k-points of its own for the field's response): 4.3 min on 4 vCPUs (Intel Xeon 6975P-C).", "pydefect, finite-size charge corrections, 18 runs: 1 to 4 s each on 4 vCPUs, summing to 40 s.", "Its runs, timed or not, include those on the perfect crystal, and the semilocal search for the defect's structures."]}}